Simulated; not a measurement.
{"material": "Hf0.5Zr0.5O2 with Sr on 3.12% of the cation sites and compensating vacancies on 1.56% of the O sites, as a (001) film at +3% biaxial strain", "wanted": "its permittivity, stiffness and piezoelectric constants", "series": ["Hf0.5Zr0.5O2 with 1 Sr on cation sites and 1 anion vacancy, in a cell of 32 formula units, as a (001) film: the strain changes", "Fluorite oxides with 1 Sr on cation sites and 1 anion vacancy, in a cell of 32 formula units, as a (001) film at +3% strain: the host changes", "Hf0.5Zr0.5O2 with 1 X on cation sites and 1 anion vacancy, in a cell of 32 formula units, as a (001) film at +3% strain: the element X changes"], "method": "Plane-wave PAW DFT in our DFT code, at 0 K, in a neutral periodic cell of 32 formula units, Zr16Hf15SrO63, with a smooth cutoff centred at 570 eV (510 in HSE06). Structures were searched with the learned potential PET-MAD, and relaxed on the forces of r²SCAN+rVV10. The cations are in one fixed quasi-random arrangement. Vacancies and guest anions are on the lowest sites that a search of each stress-free phase found. The search for the tetragonal phase leans against forms in which Hf and Zr lose their eighth bond, so such a form can lie lower. The film is a bulk cell with no surfaces, whose plane is held at this strain from the same composition's stress-free polar phase (positive is tensile). It can stretch and shear out of that plane. The other phases are clamped to that plane, each in the lowest of the orientations that fit it best. One that wasn't found may last in an orientation that fits less well. Values in r²SCAN, PBEsol and LDA are each relaxed again in that functional, on its own lattice. Gaps are between the last filled and the first empty level on four k-points that include Γ, after a search for lower electronic states, and HSE06's are on the r²SCAN+rVV10 structures. Optical permittivities and Born charges are by perturbation theory, on k-points that our DFT code refines. The ions' harmonic response, the stiffness and the Berry phases are by finite differences on the k-point (¼, ¼, ¼).", "definitions": "Permittivities are relative and at fixed strain, stiffnesses are at fixed field, and piezoelectric constants are the proper ones. All are those of one domain, with no part from moving walls, hopping defects or a change of phase. Axes 1, 2 and 3 are x, y and z, which lie along or near each cell's a, b and c. In the polar phase a is the long axis, and c points along the polarisation as counted from the fluorite structure. The tetragonal phase has a cell like the fluorite's, and its fourfold axis is that of its largest shift, which is usually a. d33f is along the normal of the film, with the plane across it clamped. A mean is a third of the trace. Stiffnesses are the slopes of the stress in the strained state, and C13 is that of σ3. The effective polar frequency is that at which one vibration with all the Born charges' strength would give the ions' part of the permittivity. The shifts are means along axis 3, for a field or a strain along it, and linearity is tested only there. Coordinations are Hoppe's effective ones.", "known_errors": ["Mean errors of r²SCAN+rVV10 against measurements at room temperature, with marks that were set beforehand: monoclinic and polar fluorites' static permittivity, 17% on 4 values (mark 25%); bulk yttria-stabilised zirconia's static permittivity, 21% on 4 values (mark 20%) and 44% on 1 change with doping, which misses; doped tetragonal and cubic films' static permittivity, 41% on 6 values (mark 25%), which misses; yttria-stabilised zirconia's optical permittivity, 9% on 1 value (mark 10%).", "For HfO2 and its alloys alone, the sizes were off by these amounts: static permittivity −31 to +145% (8 values).", "For ZrO2 and its alloys alone, the sizes were off by these amounts: static permittivity −11 to +27% (6 values); optical permittivity +9% (1 value).", "Laboratories differ by up to about half on these permittivities. Stiffnesses, piezoelectric constants, strained films and uncompensated vacancies weren't checked against measurements.", "Against denser k-meshes, in one or two doped cells, the semilocal permittivities, stiffnesses and e33 moved by 0.2% at most, and the shears' e by under 2%, but the one k-point splits tetragonal HfO2's two equal principal values by up to 6%.", "In 16 polar cells VASP, along our DFT code's patterns of shifts, differed on average by 2.9% in the ions' part of ε33, 3.7% in e33 and 0.6% in C33.", "In 3 doped hafnias, the standard deviation between two or three quasi-random arrangements was 0 to 2% in the monoclinic phase's mean static permittivity, 1 to 5% in the polar one's, 18 to 39% in the tetragonal one's and 7 to 43% in e33.", "In 5 doped zirconias, the standard deviation between two or three quasi-random arrangements was 0 to 1% in the monoclinic phase's mean static permittivity, 1 to 10% in the polar one's, 2 to 7% in the tetragonal one's and 3 to 32% in e33."], "doubts": ["Some of these results are doubtful; see the notes after them."], "phases": {"polar orthorhombic (Pca2₁)": {"mean_static_permittivity": {"r²SCAN+rVV10": 27.8, "PBEsol": 29.5, "LDA": 26.7}, "static_permittivity_normal_to_the_film": {"r²SCAN+rVV10": 29.3, "PBEsol": 30.7, "LDA": 27.2}, "static_permittivity_11_22_33": {"r²SCAN+rVV10": [21.8, 32.2, 29.3], "PBEsol": [23.3, 34.7, 30.7], "LDA": [22.5, 30.6, 27.2]}, "mean_optical_permittivity": {"r²SCAN+rVV10": 4.81, "PBEsol": 5.24, "LDA": 5.26}, "e33_C_per_m2": {"r²SCAN+rVV10": -2.65, "PBEsol": -2.6, "LDA": -2.42}, "e31_C_per_m2": {"r²SCAN+rVV10": -4.37, "PBEsol": -4.35, "LDA": -2.99}, "e32_C_per_m2": {"r²SCAN+rVV10": -2.65, "PBEsol": -2.66, "LDA": -2.14}, "e15_C_per_m2": {"r²SCAN+rVV10": -0.82, "PBEsol": -0.85, "LDA": -0.62}, "e24_C_per_m2": {"r²SCAN+rVV10": 0.2, "PBEsol": 0.23, "LDA": 0.39}, "d33f_pm_per_V": {"r²SCAN+rVV10": -8.98, "PBEsol": -9.39, "LDA": -7.64}, "C11_C22_C33_GPa": {"r²SCAN+rVV10": [111, 319, 315], "PBEsol": [110, 304, 303], "LDA": [229, 340, 321]}, "C23_C13_C12_GPa": {"r²SCAN+rVV10": [87, 26, 5], "PBEsol": [85, 29, 7], "LDA": [102, 73, 60]}, "C44_C55_C66_GPa": {"r²SCAN+rVV10": [77, 43, 82], "PBEsol": [72, 38, 77], "LDA": [80, 62, 93]}, "gap_eV": {"r²SCAN+rVV10": 3.85, "PBEsol": 3.45, "LDA": 3.33, "HSE06": 4.97}, "lattice_constants_A": {"r²SCAN+rVV10": [5.42, 5.197, 5.006], "PBEsol": [5.41, 5.191, 4.997], "LDA": [5.364, 5.153, 4.944]}, "no_value": {"r²SCAN": "It relaxed to a structure nearer to the monoclinic phase. It ended 0.11 Å rms from the pure monoclinic phase, with 0 atoms over 0.7 Å from its sites, and 13% of the way to the tetragonal phase."}, "what_explains_them_in_r²SCAN+rVV10": {"angles_deg": [90.0, 89.8, 90.0], "volume_per_cation_site_A3": 35.25, "density_g_per_cm3": 7.702, "by_element": {"Sr": {"coordination": 6.4, "bond_A": 2.475, "bader_charge_e": 1.6, "mean_born_charge_e": 2.61, "shift_against_O_pm_per_MV_per_cm": 0.97, "shift_against_O_pm_per_percent_of_strain": -3.07}, "Hf": {"coordination": 6.3, "bond_A": 2.136, "bader_charge_e": 2.73, "mean_born_charge_e": 5.22, "shift_against_O_pm_per_MV_per_cm": 1.1, "shift_against_O_pm_per_percent_of_strain": -1.82}, "Zr": {"coordination": 6.3, "bond_A": 2.154, "bader_charge_e": 2.69, "mean_born_charge_e": 5.29, "shift_against_O_pm_per_MV_per_cm": 1.1, "shift_against_O_pm_per_percent_of_strain": -1.65}, "O": {"coordination": 3.2, "bond_A": 2.148, "bader_charge_e": -1.36, "mean_born_charge_e": -2.63}}, "mean_stress_in_the_plane_GPa": 10.7, "anions'_mean_polar_shift_A": 0.235, "vacancies'_and_guest_anions'_sites": [{"what": "anion vacancy", "bonded_sites": ["Hf", "Sr", "Zr"], "nearest_dopant_A": 2.1}], "effective_polar_frequency_per_cm": 265, "ions'_part_of_the_permittivity_33": {"linear": 24.6, "between fields of ±1 MV/cm": 24.6}, "with_the_ions_clamped": {"e33_C_per_m2": 0.51, "C33_GPa": 398}, "ions'_part_of_e33_C_per_m2": {"linear": -3.17, "between strains of ±0.5%": -3.18}}}, "tetragonal (P4₂/nmc)": {"not_found": "It relaxed to a structure nearer to the monoclinic phase. It ended 0.10 Å rms from the pure monoclinic phase, with 0 atoms over 0.7 Å from its sites, and 12% of the way to the tetragonal phase."}, "monoclinic (P2₁/c)": {"orientation": "It has its long axis (when stress-free) in the film's plane and its twofold axis in the film's plane.", "mean_static_permittivity": {"r²SCAN+rVV10": 19.1, "r²SCAN": 19.6, "PBEsol": 20.0, "LDA": 18.9}, "static_permittivity_normal_to_the_film": {"r²SCAN+rVV10": 20.9, "r²SCAN": 21.3, "PBEsol": 21.9, "LDA": 20.7}, "static_permittivity's_principal_values": {"r²SCAN+rVV10": [16.3, 20.1, 20.9], "r²SCAN": [16.8, 20.7, 21.4], "PBEsol": [17.1, 21.0, 21.9], "LDA": [16.1, 19.7, 20.8]}, "mean_optical_permittivity": {"r²SCAN+rVV10": 4.66, "r²SCAN": 4.63, "PBEsol": 5.05, "LDA": 5.06}, "gap_eV": {"r²SCAN+rVV10": 4.27, "r²SCAN": 4.32, "PBEsol": 3.78, "LDA": 3.73, "HSE06": 5.36}, "lattice_constants_A": {"r²SCAN+rVV10": [5.42, 5.197, 5.109], "r²SCAN": [5.436, 5.209, 5.124], "PBEsol": [5.41, 5.191, 5.106], "LDA": [5.364, 5.153, 5.065]}, "what_explains_them_in_r²SCAN+rVV10": {"angles_deg": [90.2, 99.5, 90.0], "volume_per_cation_site_A3": 35.49, "density_g_per_cm3": 7.651, "by_element": {"Sr": {"coordination": 5.7, "bond_A": 2.399, "bader_charge_e": 1.59, "mean_born_charge_e": 2.66, "shift_against_O_pm_per_MV_per_cm": 0.95}, "Hf": {"coordination": 6.5, "bond_A": 2.127, "bader_charge_e": 2.72, "mean_born_charge_e": 5.15, "shift_against_O_pm_per_MV_per_cm": 0.62}, "Zr": {"coordination": 6.5, "bond_A": 2.143, "bader_charge_e": 2.68, "mean_born_charge_e": 5.21, "shift_against_O_pm_per_MV_per_cm": 0.64}, "O": {"coordination": 3.4, "bond_A": 2.14, "bader_charge_e": -1.35, "mean_born_charge_e": -2.59}}, "mean_stress_in_the_plane_GPa": 3.5, "vacancies'_and_guest_anions'_sites": [{"what": "anion vacancy", "bonded_sites": ["Hf", "Sr", "Zr"], "nearest_dopant_A": 2.1}], "effective_polar_frequency_per_cm": 332, "ions'_part_of_the_permittivity_33": {"linear": 16.1, "between fields of ±1 MV/cm": 16.1}}}}, "changes": {"from": "Hf0.5Zr0.5O2 with Sr on 3.12% of the cation sites and compensating vacancies on 1.56% of the O sites, as a (001) film at 0% biaxial strain", "the polar phase's static permittivity normal to the film": {"r²SCAN+rVV10": 4.5, "PBEsol": 5.1, "LDA": 3.0, "methods_agree_on_the_sign": "yes"}, "the polar phase's e33, in C/m²": {"r²SCAN+rVV10": -1.16, "PBEsol": -1.21, "LDA": -0.82, "methods_agree_on_the_sign": "yes"}, "the polar phase's d33 with its plane clamped, in pm/V": {"r²SCAN+rVV10": -4.96, "PBEsol": -5.52, "LDA": -3.31, "methods_agree_on_the_sign": "yes"}}, "r²SCAN+rVV10_structure_of_the_polar_phase": {"cell_A": [[10.839, 0.0, 0.0], [0.0, 10.395, 0.0], [0.033, 0.008, 10.013]], "fractional_positions": {"Sr": "0.9987 0.0064 0.0047", "Hf": "0.9834 0.9919 0.4977; 0.0147 0.7544 0.2464; 0.9798 0.5014 0.5028; 0.0156 0.2588 0.7448; 0.7332 0.7585 0.4995; 0.7280 0.2520 0.4980; 0.5191 0.7559 0.7512; 0.5148 0.7557 0.2500; 0.4880 0.4962 0.9984; 0.4840 0.4950 0.4967; 0.5152 0.2570 0.7489; 0.2639 0.9878 0.2542; 0.2369 0.7519 0.9978; 0.2310 0.7557 0.4993; 0.2519 0.2610 0.9898", "Zr": "0.0139 0.7593 0.7529; 0.9824 0.4901 0.9951; 0.0085 0.2686 0.2724; 0.7689 0.9940 0.7498; 0.7630 0.9908 0.2498; 0.7396 0.7591 0.0026; 0.7627 0.4923 0.7504; 0.7626 0.4941 0.2485; 0.7303 0.2541 0.9980; 0.4858 0.9895 0.9999; 0.4827 0.9894 0.5027; 0.5113 0.2554 0.2508; 0.2630 0.9859 0.7566; 0.2671 0.4953 0.7448; 0.2631 0.4912 0.2478; 0.2369 0.2513 0.4992", "O": "0.8583 0.8554 0.8704; 0.8929 0.8616 0.6245; 0.8568 0.8633 0.3807; 0.8799 0.8408 0.1331; 0.9312 0.5923 0.8246; 0.8177 0.5972 0.5744; 0.9292 0.5936 0.3266; 0.8154 0.5860 0.0721; 0.8560 0.3604 0.8771; 0.8951 0.3663 0.6275; 0.8566 0.3588 0.3794; 0.8981 0.3555 0.1282; 0.9190 0.1059 0.8037; 0.8148 0.0909 0.5616; 0.9352 0.0911 0.3140; 0.8054 0.0997 0.0815; 0.6097 0.8895 0.8774; 0.6407 0.8861 0.6267; 0.6056 0.8857 0.3775; 0.6378 0.8887 0.1274; 0.6802 0.6545 0.8252; 0.5684 0.6533 0.5752; 0.6800 0.6552 0.3256; 0.5682 0.6545 0.0778; 0.6062 0.3902 0.8749; 0.6434 0.3847 0.6265; 0.6061 0.3882 0.3771; 0.6412 0.3869 0.1265; 0.6724 0.1540 0.8247; 0.5656 0.1532 0.5760; 0.6755 0.1543 0.3261; 0.5575 0.1554 0.0756; 0.3649 0.8559 0.8797; 0.3903 0.8588 0.6305; 0.3570 0.8563 0.3795; 0.3936 0.8620 0.1300; 0.4329 0.5957 0.8259; 0.3196 0.5948 0.5721; 0.4299 0.5914 0.3217; 0.3181 0.5875 0.0727; 0.3644 0.3612 0.8682; 0.3968 0.3607 0.6202; 0.3558 0.3589 0.3709; 0.3942 0.3601 0.1192; 0.4216 0.0996 0.8319; 0.3156 0.0926 0.5810; 0.4251 0.0923 0.3281; 0.2977 0.0920 0.0792; 0.1250 0.8744 0.8712; 0.1392 0.8912 0.6228; 0.1057 0.8856 0.3763; 0.1509 0.8704 0.1350; 0.1804 0.6461 0.8285; 0.0703 0.6539 0.5789; 0.1809 0.6512 0.3291; 0.0718 0.6418 0.0811; 0.1118 0.3832 0.8816; 0.1482 0.3818 0.6298; 0.1068 0.3964 0.3830; 0.1443 0.3500 0.1326; 0.1677 0.1455 0.8437; 0.0655 0.1576 0.5705; 0.1742 0.1506 0.3249"}}, "notes_on_the_results": {"doubts": ["The polar phase's softest strain has a modulus of 37 GPa in r²SCAN+rVV10, 33 GPa in PBEsol and 56 GPa in LDA, so the constants d that involve it are uncertain."]}, "run_times": ["one phase's search with PET-MAD, and its r²SCAN+rVV10 relaxations in our DFT code, 3 runs (95 atoms): 459 to 1,059 s each on 4 vCPUs (AMD EPYC).", "one phase's search with PET-MAD, and its r²SCAN+rVV10 relaxations in our DFT code, 3 runs (95 atoms): 551 to 1,806 s each on 8 vCPUs (AMD EPYC).", "one phase's r²SCAN+rVV10 relaxations in our DFT code as a clamped film, with starts and steps from PET-MAD, 3 runs (95 atoms): 256 to 364 s each on 8 vCPUs (Intel Xeon).", "r²SCAN+rVV10 relaxations and responses to fields and strains, for 2 phases, in our DFT code (95 atoms): 6,229 s on 16 vCPUs (Intel Xeon).", "the phases relaxed again in r²SCAN, in our DFT code, with steps from PET-MAD (95 atoms): 309 s on 8 vCPUs (AMD EPYC).", "r²SCAN relaxations and responses to fields and strains, for 1 phase, in our DFT code (95 atoms): 932 s on 16 vCPUs (Intel Xeon).", "the phases relaxed again in PBEsol, in our DFT code, with steps from PET-MAD (95 atoms): 173 s on 8 vCPUs (Intel Xeon).", "PBEsol relaxations and responses to fields and strains, for 2 phases, in our DFT code (95 atoms): 2,464 s on 16 vCPUs (Intel Xeon).", "the phases relaxed again in LDA, in our DFT code, with steps from PET-MAD (95 atoms): 150 s on 8 vCPUs (Intel Xeon).", "LDA relaxations and responses to fields and strains, for 2 phases, in our DFT code (95 atoms): 1,223 s on 16 vCPUs (AMD EPYC).", "HSE06 single points in our DFT code, with a search for lower electronic states (95 atoms): 1,430 s on 16 vCPUs (Intel Xeon)."]}